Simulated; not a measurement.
{"formula": "Er6Zn23Ge", "space_group": "Fm-3m", "property": "plasma frequency and Fermi velocity", "method": {"name": "r²SCAN", "program": "Our DFT code and BoltzTraP2 26.3.1", "known_error": "In our tests on 28 metals, its plasma frequencies missed the measured ones by 13% in the median and were mostly too high, most of all in the magnets Fe and FeSn, at 1.7 and 2.6 times the measured."}, "notes": ["BoltzTraP2 interpolated the bands from 286 irreducible k-points. The sums over the Fermi surface are at 300 K, without spin–orbit coupling. The plasma frequency is Drude's, unscreened. All electrons are taken to have one mean free path λ, which isn't calculated. Correlations that make electrons heavier are left out.", "The remaining notes are on the crystal's structure and ground state.", "Er is calculated as trivalent, with its 4f electrons held in the core, so their moment and levels are left out. Its PAW file is pslibrary's, regenerated with an added f projector that was set by agreement with VASP."], "structure": {"cell": {"a": 12.607}, "sites": [["Er", "24e", 0.2826, 0, 0], ["Zn", "4a", 0, 0, 0], ["Zn", "24d", 0, 0.25, 0.25], ["Zn", "32f", 0.1262, 0.1262, 0.1262], ["Zn", "32f", 0.3301, 0.3301, 0.3301], ["Ge", "4b", 0.5, 0.5, 0.5]], "relaxed_in": "r²SCAN", "starting_structure": "a calculated one from the Materials Project"}, "values": {"plasma_frequency_eV": 3.35, "rms_fermi_velocity_1e5_m_per_s": 4.9, "resistivity_times_mean_free_path_1e-16_ohm_m2": 24.2}, "ground_state": {"method": "r²SCAN", "program": "our DFT code", "energy_above_hull_meV_per_atom": 3, "magnetic_order_without_4f_moments": "none"}, "notes_on_the_results": {"notes": ["On their own k-mesh, these sums have 0.30 states per eV and atom at the Fermi level."]}, "run_times": {"this_property": ["Our DFT code, r²SCAN single point with band energies, 9 runs (30 atoms, 5×5×5 k-mesh): from 15 s (bands at 16 k-points) to 85 s (bands at 320 k-points) on 16 vCPUs (AMD EPYC), summing to 7.8 min.", "BoltzTraP2, band interpolation and Boltzmann transport, 5 runs (30 atoms, 8 bands): from 3 s (22 irreducible k-points) to 7 s (286 irreducible k-points) on 4 vCPUs (AMD EPYC), summing to 23 s.", "Together these used 2.1 vCPU-hours."]}}